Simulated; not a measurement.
{"series": "Co through sheets with a six-atom hole (one ring) whose 6 rim atoms each carry one H", "what_changes": "the sheet", "about": "These values are gathered from the members' own records, and the series may have further members that aren't given here. A pair of members is compared in the methods that have both. The methods disagree on it if two put it in opposite orders, each by more than any stated margin, and it's otherwise too close to tell if one is within that margin. Signs are counted likewise. A percentage is null where the mean size is within the margin. Agreement between methods doesn't show that they're right.", "quantities": [{"quantity": "the barrier for one neutral atom to pass through, from where it lands on the upper face (0 where it falls into the opening; a low one can hide a deep trap, as it leaves out the energy to get away), in eV", "methods_and_checks": ["Plane-wave PAW DFT in our DFT code, on a neutral, free-standing sheet. r²SCAN+rVV10 (in TaS₂ and NbS₂, rev-vdW-DF2) relaxed the minima and paths, which the learned potential PET-MAD-S 1.6 proposed, and the other functionals are single points at its structures. The barriers are unchecked, as we found no measured one for a metal's passage through a known opening. Against related measurements, mostly on supported sheets or bulk crystals, r²SCAN+rVV10 missed two of our marks. Taking a top under the free atom's energy plus 0.3 eV as passable, it gave 4 of 5 reported outcomes (3 of them inferred with DFT's help), but not the only one that was blocked, Au at bilayer silica. For K on graphene it gave a binding 46% (0.46 eV) stronger, and a height just over 7% lower, than those on graphite, against marks of 25% and 7%. It met our marks on 6 bond lengths in graphene's holes (1.2% off on average; 4 are EXAFS fits of N-doped carbon powders) and on adatoms' sites and magnetism (5 of 6 right, but not Co's site). The search can miss a lower path or minimum. A second one, with other random starts and twice the effort, moved 5 of 58 random cases' barriers by over 0.1 eV: one down by 0.4 eV (53%), and four up by 8 to 14%. Another learned potential led DFT to a barrier over 0.1 eV lower in 2 of 27 (by 4 to 5%), and to such a deeper minimum in 1 of 28 (by 7% of its binding). Cells about twice as large moved 10 barriers by 0.05 eV on average (1.5% of their mean, but 45% of the smallest), and their binding energies by up to 7%, though the cases that depend most on the k-mesh weren't among them. In 4 cases VASP, on the same structures, differed by up to 0.02 eV in the barrier (at most 8%) and up to 0.13 eV in the binding energy (29% of that one)."], "members": [{"member": "graphene", "note": "In r²SCAN+rVV10 the cell's moment is 3 μB at the upper landing and 1 at the top, so the barrier assumes that the spin changes freely on the way.", "r²SCAN+rVV10": 1.01, "HSE06+rVV10": 1.13, "rev-vdW-DF2": 0.62, "RPBE": 0.8}, {"member": "monolayer h-BN", "note": "A negative barrier means that those single points put the top's structure under the landing's, so that they show no barrier at that structure. In r²SCAN+rVV10 the cell's moment is 3 μB at the upper landing and 1 at the top, so the barrier assumes that the spin changes freely on the way.", "r²SCAN+rVV10": 0.55, "HSE06+rVV10": 0.82, "rev-vdW-DF2": -0.11, "RPBE": 0.12}], "agreement": {"margin": 0.1, "all methods": {"on_each_member's_sign": {"agree": 1, "disagree": 1}, "on_each_pair's_order": {"agree": 1, "disagree": 0}}, "HSE06+rVV10 against r²SCAN+rVV10": {"on_each_member's_sign": {"agree": 2, "disagree": 0}, "on_each_pair's_order": {"agree": 1, "disagree": 0}, "mean_difference": 0.195, "mean_absolute_difference_as_percent_of_the_mean_size": 25.0, "mean_absolute_difference_in_changes_between_members_as_percent_of_their_mean_size": 32.6}, "rev-vdW-DF2 against r²SCAN+rVV10": {"on_each_member's_sign": {"agree": 1, "disagree": 1}, "on_each_pair's_order": {"agree": 1, "disagree": 0}, "mean_difference": -0.525, "mean_absolute_difference_as_percent_of_the_mean_size": 67.3, "mean_absolute_difference_in_changes_between_members_as_percent_of_their_mean_size": 58.7}, "RPBE against r²SCAN+rVV10": {"on_each_member's_sign": {"agree": 2, "disagree": 0}, "on_each_pair's_order": {"agree": 1, "disagree": 0}, "mean_difference": -0.32, "mean_absolute_difference_as_percent_of_the_mean_size": 41.0, "mean_absolute_difference_in_changes_between_members_as_percent_of_their_mean_size": 47.8}}}, {"quantity": "the atom's binding energy in the deepest minimum that was found at the opening with the sheet's atoms in their places, from the free atom (positive where it binds), in eV", "methods_and_checks": ["Plane-wave PAW DFT in our DFT code, on a neutral, free-standing sheet. r²SCAN+rVV10 (in TaS₂ and NbS₂, rev-vdW-DF2) relaxed the minima and paths, which the learned potential PET-MAD-S 1.6 proposed, and the other functionals are single points at its structures. The barriers are unchecked, as we found no measured one for a metal's passage through a known opening. Against related measurements, mostly on supported sheets or bulk crystals, r²SCAN+rVV10 missed two of our marks. Taking a top under the free atom's energy plus 0.3 eV as passable, it gave 4 of 5 reported outcomes (3 of them inferred with DFT's help), but not the only one that was blocked, Au at bilayer silica. For K on graphene it gave a binding 46% (0.46 eV) stronger, and a height just over 7% lower, than those on graphite, against marks of 25% and 7%. It met our marks on 6 bond lengths in graphene's holes (1.2% off on average; 4 are EXAFS fits of N-doped carbon powders) and on adatoms' sites and magnetism (5 of 6 right, but not Co's site). The search can miss a lower path or minimum. A second one, with other random starts and twice the effort, moved 5 of 58 random cases' barriers by over 0.1 eV: one down by 0.4 eV (53%), and four up by 8 to 14%. Another learned potential led DFT to a barrier over 0.1 eV lower in 2 of 27 (by 4 to 5%), and to such a deeper minimum in 1 of 28 (by 7% of its binding). Cells about twice as large moved 10 barriers by 0.05 eV on average (1.5% of their mean, but 45% of the smallest), and their binding energies by up to 7%, though the cases that depend most on the k-mesh weren't among them. In 4 cases VASP, on the same structures, differed by up to 0.02 eV in the barrier (at most 8%) and up to 0.13 eV in the binding energy (29% of that one)."], "members": [{"member": "graphene", "r²SCAN+rVV10": 1.29, "HSE06+rVV10": 0.74, "rev-vdW-DF2": 1.17, "RPBE": 0.66}, {"member": "monolayer h-BN", "r²SCAN+rVV10": 0.93, "HSE06+rVV10": 0.4, "rev-vdW-DF2": 0.73, "RPBE": 0.27}], "agreement": {"margin": 0.1, "all methods": {"on_each_member's_sign": {"agree": 2, "disagree": 0}, "on_each_pair's_order": {"agree": 1, "disagree": 0}}, "HSE06+rVV10 against r²SCAN+rVV10": {"on_each_member's_sign": {"agree": 2, "disagree": 0}, "on_each_pair's_order": {"agree": 1, "disagree": 0}, "mean_difference": -0.54, "mean_absolute_difference_as_percent_of_the_mean_size": 48.6, "mean_absolute_difference_in_changes_between_members_as_percent_of_their_mean_size": 5.6}, "rev-vdW-DF2 against r²SCAN+rVV10": {"on_each_member's_sign": {"agree": 2, "disagree": 0}, "on_each_pair's_order": {"agree": 1, "disagree": 0}, "mean_difference": -0.16, "mean_absolute_difference_as_percent_of_the_mean_size": 14.4, "mean_absolute_difference_in_changes_between_members_as_percent_of_their_mean_size": 22.2}, "RPBE against r²SCAN+rVV10": {"on_each_member's_sign": {"agree": 2, "disagree": 0}, "on_each_pair's_order": {"agree": 1, "disagree": 0}, "mean_difference": -0.645, "mean_absolute_difference_as_percent_of_the_mean_size": 58.1, "mean_absolute_difference_in_changes_between_members_as_percent_of_their_mean_size": 8.3}}}]}